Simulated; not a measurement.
{"film": "amorphous Ga–Zn oxide (Ga:Zn = 5:1)", "defect": "one H in an oxygen vacancy", "series": "Single H atoms in oxygen vacancies in amorphous Ga–Zn oxide (Ga:Zn = 5:1), from site to site", "method": "Plane-wave PAW DFT in our DFT code, at the one k-point (¼, ¼, ¼) and at the film's own fixed lattice. r²SCAN found the structures, with the middle of a smooth cutoff at 330 eV in the searches and then at 540 eV. HSE06, DD-PBE0 and HISS are single points at those structures, at 510 eV. DD-PBE0 has 1/ε∞ = 0.309 of exact exchange, by the film's calculated ε∞, and HISS is a double range-separated hybrid. An even number of electrons was relaxed without spin, and then tested for a lower magnetic state in r²SCAN, but in the hybrids only at saddles with a narrow gap. \"HSE06, relaxed\" is no single point, but has each structure converged again in HSE06. At each charge DFT relaxed starting structures about the site, and for a full shell that stayed there a learned potential proposed more. The lowest form at the site was taken, which needn't be the lowest in the cell. Where hops were searched, it then settled, step by step, into any lower minimum that it reaches with its electrons kept, either over less than 0.2 eV or, if that minimum is no hop away, by a way no higher than its lowest hop. Values are for the settled form unless they say otherwise. Only forms with the H on metal were searched, and a hydroxyl beside trapped electrons may lie lower. Further electrons count as the defect's if a metal within 4.2 Å of the H has a good share of them, so their trap may be a new bond beside it. Some starts at −1 moved metals or an O by 1 to 3 Å to make room for one, and how fast such a form arises is unknown. The learned potential followed up only the first round of those starts, and only where that gave a new or lower form. A formation energy has the Fermi level at the conduction edge, counts O from ½O₂ and H from ½H₂ at rest, and has Kumagai and Oba's correction for a charge's images. A level (q/q′) is the Fermi level at which those charges tie. Levels are counted from the same method's conduction edge in the perfect cell, with its atoms at rest, so a negative one is in the gap and a positive one in the band. That edge is at Γ, from a 2×2×2 mesh. Electrons that spread over more than a quarter of the atoms are the band's, and give no value. Atoms' shares and charges, lengths and harmonic wavenumbers are r²SCAN's. A free energy adds the ideal gas and three modes for each atom that comes or goes, and no other change in the film's vibrations or edges. To see whether the glass itself had relaxed, each full shell's form was undone, with any missing O put back in the best of up to 25 holes. A form one hop away wasn't, and may include such a gain. It's the end of one of the lowest few hops, and others may end lower. In, Ga and Zn count as bonded to O within 2.65, 2.35 and 2.5 Å, and to H within 2.45, 2.2 and 2.25. A bond to O is broken or made if it passes that by 0.15 Å on both sides. Coordinates are in Å from the O, the vacant site, the H or the middle of two H.", "film's_making": "The film is modelled by 8 cubic, periodic and stoichiometric cells of 174 atoms, with no surface and no hydrogen of their own. A learned potential cooled each from a melt, at 10 K/ps from 1,900 to 700 K, at no pressure. r²SCAN relaxed the cells to zero pressure, though a cube keeps a shear stress of about 1 GPa, and aged them: it put a vacancy (neutral, and +2) or a proton at each O, or a hydride beside each metal atom, relaxed, undid that and relaxed again, and kept any form that was over 0.04 eV lower with no O–O or metal–metal bond. A wider search can still find lower ones. A sputtered or ALD film isn't made so, and its structure may differ.", "known_errors": "At 34 sites r²SCAN's search was repeated with twice the effort and another seed. Of their 60 forms, 49 kept their energy within 0.05 eV. Seven came out lower, by up to 0.4 eV (about 30% of r²SCAN's gap), and four higher, by up to 0.75. Forms in five compositions were relaxed again in cells eight times as large, in r²SCAN at the lower cutoff and with no new search. Some bare vacancies then gave their electrons to the band, and fell by 0.4 to 1.5 eV (30% of r²SCAN's gap or more), so the small cell can hold forms that a film wouldn't. They were all three neutral ones whose filled level lay within 0.3 eV of the conduction edge, three of 13 from there to 0.7, and seven of nine at +1 within 0.6, but none of 13 deeper forms. With electrons kept at the defect, 39 levels moved by 0.05 eV (root mean square; 4% of that gap), and 81 formation energies by 0.06, but 20 others, in which more than five atoms move over 0.5 Å, by 0.18 (15%). At the same structures, 16 r²SCAN levels differed in VASP by 0.04 eV, and 40 formation energies by 0.07 (root mean squares; 3 and 5% of the gap). From each method's conduction edge, 29 levels lay on average 0.57 eV higher in r²SCAN than in the RPA with G₀W₀'s edge, and 0.40 higher in HSE06 (19 and 14% of G₀W₀'s gap). DD-PBE0's and HISS's differed from the RPA's by 2 and 5% of it (root mean squares), though their gaps are 17% wider. Those tests were made before starts that rearrange the film were added at −1. With about twice the starts, that form's energy then stayed within 0.05 eV at 11 of 16 sites, fell at two, by up to 0.7 eV (about half of r²SCAN's gap), and rose at three, by up to 0.5. In cells eight times as large, 20 forms with two electrons trapped beside one H were relaxed again too. Five of the nine whose filled level lay over r²SCAN's conduction edge or within 0.3 eV of it gave them to the band, but none of 11 deeper ones. With their electrons kept, their levels moved by 0.05 eV (root mean square; 3% of r²SCAN's gap). ", "lab_check": "We found no measured thermodynamic level or formation energy of this defect in an amorphous film, so those and their trends with composition are unchecked. In crystalline ZnO, r²SCAN makes H on an O site a shallow donor, as is observed. Five of hydrogen's harmonic wavenumbers in crystalline ZnO and In₂O₃ were 5.3% from measured ones in r²SCAN (root mean square, with the stretches' anharmonicity taken out), which just misses our bar of 5%. This defect's two were 8% low and 5% high. HSE06's gap of amorphous InGaZnO₄ is 21% under measured ones, and DD-PBE0's and HISS's are 8 to 9% over.", "cell": {"atoms": "Ga60 Zn12 O102", "side_Å": 12.78, "film's_density_g/cm³": 5.2}, "site": "cell 4, site 130 (Ga3), an O that was chosen at random, apart from its cell's others", "that_O_in_the_perfect_film": {"its_metals_(and_how_many_O_each_has)": "Ga at 1.81 Å (4 O), Ga at 1.87 Å (5 O), Ga at 1.96 Å (5 O)", "Bader_charge_e": -1.33, "electron's_potential_energy_over_the_mean_at_O_eV": -0.01, "atoms_within_3.5_Å_xyz": "O 0.00 0.00 0.00; Ga 0.72 -1.15 1.19; Ga -1.13 1.40 0.50; Ga -0.14 0.00 -1.95; O -1.58 1.17 -1.47; O 1.65 -0.77 -1.96; O 0.21 2.46 1.38; O 1.85 -0.14 2.25; O 1.58 -2.53 0.33; O -0.58 -2.28 1.91; O -2.31 0.91 1.92; O -1.11 -1.40 -2.69; Ga 1.42 1.67 2.63; Ga 2.97 0.56 -1.68"}, "cell's_gap_eV": {"r²SCAN": 2.16, "HSE06": 3.33, "DD-PBE0": 4.65, "HISS": 4.38, "HSE06, relaxed": 3.34}, "calculated_static_permittivity_in_the_correction": 11.0, "charges": [{"charge": "+1", "starting_structures": "26", "hydrogen_is": "H on metal", "hydrogen": [{"nearest_O_Å": 2.387, "its_metals": "Ga at 1.60 Å (3 O), Ga at 1.77 Å (4 O)", "Bader_charge_e": -0.46}], "from_the_chosen_site_Å": 0.75, "film's_change": {"furthest_move": "Ga by 1.03 Å", "move_over_0.5_Å": "1 Ga and 3 O", "bonds_broken": "2 Ga–O", "bonds_made": "3 Ga–O and 1 Zn–O"}, "atoms_within_3.5_Å_xyz": "H 0.00 0.00 0.00; Ga 0.95 -1.09 0.69; Ga -0.92 1.51 -0.07; O -1.23 0.85 -1.86; O 2.19 0.00 1.51; O -0.34 -2.31 1.27; O 0.46 2.57 0.63; O -2.10 1.21 1.34; O 1.71 -0.41 -2.26; Ga 0.09 0.17 -2.95; O 1.75 -2.38 -0.35; Ga 1.73 1.80 1.88; O 0.32 1.14 3.24", "H's_wavenumbers_cm⁻¹": [1955, 772, 617], "formation_energy_eV": {"r²SCAN": 3.49, "HSE06": 3.61, "DD-PBE0": 4.2, "HISS": 4.29, "HSE06, relaxed": 3.63}, "of_which_the_images'_correction_in_r²SCAN_eV": 0.11, "to_add_for_a_free_energy_eV": {"for its O, against 0.2 bar of O₂": {"100 °C": -0.4}, "for its H, against 0.05 bar of H₂": {"100 °C": 0.32}, "note": "Those two gases can't be in equilibrium together. In H₂, water sets a far lower potential for O, which wasn't calculated."}}, {"charge": "0", "starting_structures": "11, of which 4 gave electrons to the conduction band", "hydrogen_is": "H on metal", "hydrogen": [{"nearest_O_Å": 2.448, "its_metals": "Ga at 1.57 Å (4 O)", "Bader_charge_e": -0.4}], "trapped_electrons": {"of_the_highest_filled_level": "Ga with 3 O has 30% (and gains 0.50 e), Ga with 4 O has 12% (and gains 0.23 e)", "closest_of_those_metals": "Ga–Ga at 2.86 Å, against 3.23 in the perfect film"}, "from_the_chosen_site_Å": 2.87, "film's_change": {"furthest_move": "O by 1.39 Å", "move_over_0.5_Å": "3 O"}, "trapped_electrons'_Kohn–Sham_level_eV": {"r²SCAN": -1.18, "HSE06": -1.9, "DD-PBE0": -3.08, "HISS": -2.6, "HSE06, relaxed": -1.87}, "formation_energy_eV": {"r²SCAN": 5.08, "HSE06": 5.08, "DD-PBE0": 5.24, "HISS": 5.59, "HSE06, relaxed": 5.08}}, {"charge": "−1", "starting_structures": "54, of which 15 gave electrons to the conduction band, 8 trapped their charge elsewhere in the film and 4 went to another place or bonding", "hydrogen_is": "H on metal", "hydrogen": [{"nearest_O_Å": 2.439, "its_metals": "Ga at 1.56 Å (3 O)", "Bader_charge_e": -0.4}], "trapped_electrons": {"of_the_highest_filled_level": "Ga with 3 O has 25% (and gains 0.75 e), Ga with 4 O has 16% (and gains 0.46 e)", "closest_of_those_metals": "Ga–Ga at 2.48 Å, against 3.23 in the perfect film"}, "from_the_chosen_site_Å": 2.86, "film's_change": {"furthest_move": "O by 1.38 Å", "move_over_0.5_Å": "4 O and 1 Ga"}, "atoms_within_3.5_Å_xyz": "H 0.00 0.00 0.00; Ga 0.21 -1.54 0.17; O 1.56 -0.71 -1.74; O -1.21 -1.69 1.47; O -0.34 2.16 -1.51; Ga 0.06 -0.32 -2.68; O 0.46 2.53 1.24; Ga -2.11 1.55 -1.23; O -1.79 0.71 2.22; O -1.73 0.01 -2.41; O 2.86 0.65 0.55; O 1.95 -2.20 0.65; O -0.58 -2.85 -0.91; Zn 2.55 1.05 -1.32; Ga -2.82 -0.87 0.96; Ga -0.53 -0.72 3.01; Zn 1.94 1.53 2.02; Ga -1.26 2.43 1.87; O -3.39 0.36 -0.33", "H's_wavenumbers_cm⁻¹": [1888, 890, 487], "trapped_electrons'_Kohn–Sham_level_eV": {"r²SCAN": -0.95, "HSE06": -1.68, "DD-PBE0": -2.83, "HISS": -2.31, "HSE06, relaxed": -1.72}, "formation_energy_eV": {"r²SCAN": 4.49, "HSE06": 4.17, "DD-PBE0": 3.77, "HISS": 4.22, "HSE06, relaxed": 4.14}, "of_which_the_images'_correction_in_r²SCAN_eV": 0.1, "to_add_for_a_free_energy_eV": {"for its O, against 0.2 bar of O₂": {"100 °C": -0.4}, "for its H, against 0.05 bar of H₂": {"100 °C": 0.32}, "note": "Those two gases can't be in equilibrium together. In H₂, water sets a far lower potential for O, which wasn't calculated."}}], "level_(+1/−1)_from_the_conduction_edge_eV": {"r²SCAN": 0.5, "HSE06": 0.28, "DD-PBE0": -0.22, "HISS": -0.04, "HSE06, relaxed": 0.26}, "stable_charge_at_the_conduction_edge,_before_any_hop": {"r²SCAN": "+1", "HSE06": "+1", "DD-PBE0": "−1", "HISS": "−1", "HSE06, relaxed": "+1"}, "those_methods_agree_on_it": false, "formation_energy_of_this_site's_vacancy_with_no_H,_before_any_settling_elsewhere,_by_charge_eV": {"+2": {"r²SCAN": 4.74, "HSE06": 5.1, "DD-PBE0": 6.28, "HISS": 6.29, "HSE06, relaxed": 5.14}, "0": {"r²SCAN": 3.57, "HSE06": 3.4, "DD-PBE0": 3.52, "HISS": 3.78, "HSE06, relaxed": 3.4}}, "energy_of_filling_it_from_H₂,_for_each_H,_with_electrons_at_the_conduction_edge_eV": {"from charge 0 to +1": {"r²SCAN": -0.09, "HSE06": 0.21, "DD-PBE0": 0.68, "HISS": 0.51, "HSE06, relaxed": 0.23}, "from charge +2 to +1": {"r²SCAN": -1.25, "HSE06": -1.49, "DD-PBE0": -2.08, "HISS": -1.99, "HSE06, relaxed": -1.52}}, "notes": ["At charge 0, the program warns of unconfirmed_state in r²SCAN, HSE06 and DD-PBE0."], "note_on_the_runs": "A run of rough relaxations has up to four, with the time of all and the steps of the longest.", "run_times": ["rough r²SCAN relaxations of a search, in our DFT code, 47 runs (174 atoms): 70 to 2,154 s each on 4 vCPUs (AMD EPYC, Intel Xeon).", "relaxations with a learned potential, and not DFT, 2 runs (174 atoms): 4 to 7 s each on one shared H100.", "rough r²SCAN relaxations of a search, in our DFT code, 9 runs (174 atoms): 9 to 37 s each on one H100.", "r²SCAN relaxation and single point, in our DFT code, 2 runs (174 atoms): 15 to 18 s each on one H100.", "single points in HSE06, DD-PBE0, HISS, with the search for lower states, in our DFT code, 3 runs (174 atoms): 37 to 170 s each on one H100.", "HSE06 relaxation and single point, in our DFT code, 3 runs (174 atoms): 21 to 54 s each on one H100.", "r²SCAN force constants by finite differences, in our DFT code, 3 runs (174 atoms): 234 to 325 s each on 8 vCPUs (AMD EPYC, AMD EPYC 9755).", "r²SCAN relaxation and single point, in our DFT code, 2 runs (174 atoms): 341 to 1,182 s each on 8 vCPUs (Intel Xeon).", "the molecule O₂ in each method, in our DFT code (2 atoms): 44 s on one H200.", "the molecule H₂ in each method, in our DFT code (2 atoms): 41 s on one H200.", "rough r²SCAN relaxations of a search, in our DFT code (174 atoms): 8 s on one H200.", "r²SCAN relaxation and single point, in our DFT code (174 atoms): 11 s on one H200.", "single points in HSE06, DD-PBE0, HISS, with the search for lower states, in our DFT code (174 atoms): 35 s on one H200.", "HSE06 relaxation and single point, in our DFT code (174 atoms): 18 s on one H200.", "single points in r²SCAN, HSE06, DD-PBE0, HISS, with the search for lower states, in our DFT code (174 atoms): 113 s on one H200.", "single points in HSE06, with the search for lower states, in our DFT code (174 atoms): 34 s on one H200."]}